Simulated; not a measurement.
{"case": "B in place of Si at the interface of GaP on Si(001)", "method": "The results below are calculated by density functional theory, and not measured. Each follows the name of its functional. The learned potential PET-MAD relaxed 134 starting structures. From its lowest and displacements of the best, r²SCAN in our DFT code (PAW, 500 eV, Gaussian smearing of 0.1 eV) relaxed 13 to 0.02 eV/Å on a shifted 3×3 k-mesh, and gave the listed sites' values on 7×7. The cell keeps the clean superlattice's size. HSE06, also in our DFT code, ran on the whole cell at r²SCAN's structures. Its value is its difference from r²SCAN on 3×3, added to r²SCAN's. Taking that on 2×2 instead moves the energies and shifts that are given by up to 0.01 eV. For 2 of HSE06's sites our DFT code warned that a state with a gap or unpaired electrons might lie lower, which wasn't pursued. Band edges are the bulk crystal's in the same functional, placed in the cell by the potential at its atoms. For the lower density, only each region's lowest site, and any undistorted rival of a distorted one, were relaxed again by r²SCAN in a wider cell, with spin where they had it and values on 4×4. The meshes leave a change of under about 0.03 eV between the densities unresolved. A site has spin only where a moment is given. Nothing has spin–orbit coupling.", "check_against_measurements": "Eight partition energies, of B, P and As between Si or Ge and SiGe and of Be and Zn at junctions on GaAs and InP, were compared with values worked out from measured concentrations, after scaling to the measured alloy where that differed. r²SCAN had the preferred side right in all eight and missed them by 0.05 eV (root mean square), and HSE06 by 0.07 eV, against 0.12 eV for guessing no preference. Arsenic was tested only against Ge, and the values on Si are means over two ordered alloys, of which that with 25% Ge gave P no preference. No measurement tested the segregation energies to the interface itself, the shifts, the offsets, any interstitial, any other dopant or host, or any other sort of junction.", "numerical_checks": "In 13 cases at such junctions, r²SCAN single points in VASP came within 0.02 eV of our DFT code's for one segregation energy each and any shift, and a finer k-mesh moved those by up to 0.02 eV. A longer search found no lower site for that energy. In eight more, with Li, Na, Cu, Br, Tl, Pb, Sc and Cd, r²SCAN in VASP came within 0.03 eV.", "limits": "This is one ordered interface at 0 K, with one dopant atom in each cell. It has no steps, dislocations, vacancies, clusters or second phases, which can dominate a real sample, and nothing tests whether so much of the dopant would dissolve.", "interface": "Calculated figures here are r²SCAN's, unless another method is named. The cell is a coherent (001) superlattice of 27 Å of Si and 27 Å of GaP, in the diamond and zinc-blende structures, at r²SCAN's lattice constant of Si (a = 5.444 Å). The GaP is compressed by 0.1% in the plane. Each interface has one plane of Si and Ga in a chequered pattern, between a plane of Si and one of P, which keeps it neutral. The atoms and the period were relaxed in r²SCAN from the ideal lattice's sites. No other arrangement was tried, and there are no dislocations.", "definitions": "The segregation energy is that of the cell with B on the lowest site found at the interface, less that with it on the lowest found in one side's interior, both in place of Si. It is negative where the dopant prefers the interface, which reaches from about 3.4 Å under the boundary to 3.4 Å over it. The boundary is the height at which Si, below, meets GaP. The energies in sites count from that lowest site at the interface. Every cell is neutral and has one dopant, so in an interior too the dopants form a sheet. Its carriers can pass to the other side, 1 to 2 nm away, so that reference isn't a bulk crystal's at a set Fermi level. The shift is the rise that the dopant gives to the bands of GaP against those of Si, from the electrostatic potential at each side's deep atoms, followed along its slope to the boundary. Only one of the cell's two interfaces is doped. An offset is the edge of GaP less that of Si. B was also tried as an interstitial, with DFT only where the potential put that near the lowest. Sites that replace different atoms are compared at the chemical potentials that the crystals Si and GaP set. It wasn't tried in place of Ga or P, where it may lie lower.", "dopant_density_in_1e14_per_cm2": 1.69, "segregation_energy_eV": {"from the interior of Si": {"r2SCAN": -0.24, "HSE06": -0.26}}, "band_offset_shift_eV": {"r2SCAN": null, "HSE06": null}, "lowest_site_at_the_interface": {"relaxed_in": "r2SCAN", "place": "the second atomic layer of Si", "sort": "in place of Si", "height_over_the_boundary_A": -1.4, "neighbours": "3 Si at 2.06 to 2.08 Å and 1 Ga at 2.14 Å", "replaces_atom": 73}, "band_offsets_eV": {"r2SCAN": {"clean": {"valence": -0.71, "conduction": 0.36}}, "HSE06": {"clean": {"valence": -0.76, "conduction": 0.32}}}, "at_a_lower_density_in_r2SCAN": {"dopant_density_in_1e14_per_cm2": 0.84, "segregation_energy_eV": {"from the interior of Si": -0.25}, "band_offset_shift_eV": null, "neighbours_at_the_interface": "3 Si at 2.04 to 2.07 Å and 1 Ga at 2.12 Å"}, "sites": [{"relaxed_in": "r2SCAN", "place": "the interior of Si", "sort": "in place of Si", "height_over_the_boundary_A": -15.0, "neighbours": "4 Si at 2.09 to 2.10 Å", "replaces_atom": 33, "counts_as_the_interface": false, "energy_eV": {"r2SCAN": 0.24, "HSE06": 0.26}}, {"relaxed_in": "r2SCAN", "place": "the seventh atomic layer of Si", "sort": "in place of Si", "height_over_the_boundary_A": -8.1, "neighbours": "4 Si at 2.09 Å", "replaces_atom": 53, "counts_as_the_interface": false, "energy_eV": {"r2SCAN": 0.21}}, {"relaxed_in": "r2SCAN", "place": "the third atomic layer of Si", "sort": "in place of Si", "height_over_the_boundary_A": -2.7, "neighbours": "4 Si at 2.09 to 2.10 Å", "replaces_atom": 69, "counts_as_the_interface": true, "energy_eV": {"r2SCAN": 0.16}, "band_offset_shift_eV": {"r2SCAN": null}}, {"relaxed_in": "r2SCAN", "place": "the second atomic layer of Si", "sort": "in place of Si", "height_over_the_boundary_A": -1.4, "neighbours": "3 Si at 2.06 to 2.08 Å and 1 Ga at 2.14 Å", "replaces_atom": 73, "counts_as_the_interface": true, "energy_eV": {"r2SCAN": 0.0, "HSE06": 0.0}, "band_offset_shift_eV": {"r2SCAN": null, "HSE06": null}}, {"relaxed_in": "r2SCAN", "place": "the first atomic layer of Si", "sort": "in place of Si", "height_over_the_boundary_A": 0.1, "neighbours": "2 P at 2.06 Å and 2 Si at 2.11 Å", "replaces_atom": 79, "counts_as_the_interface": true, "energy_eV": {"r2SCAN": 0.2}, "band_offset_shift_eV": {"r2SCAN": null}}], "change_in_an_electrons_potential_energy": {"about": "In r²SCAN, with the dopant on that lowest site: the median over the other atoms in slices of 4 Å, against the deep atoms of Si.", "height_over_the_boundary_A": [-25, -22, -18, -14, -10, -5, -2, 2, 5, 10, 14, 18, 22, 26], "eV": [-0.05, -0.05, -0.03, 0.0, 0.06, 0.2, 0.27, 0.35, 0.29, 0.23, 0.17, 0.1, 0.05, -0.01]}, "why_null": ["For r²SCAN's shift, HSE06's shift, the lower density's shift and a shift in sites: the doped cell has a partly filled band or bent bands, so that the shift depends on where it's read."], "structures": {"about": "Cartesian positions in Å, both relaxed in r²SCAN. The doped one has the lowest site at the interface, and began from PET-MAD's relaxed structure. Atoms count from 1.", "cell": [[7.6995, 0.0, 0.0], [0.0, 7.6995, 0.0], [0.0, 0.0, 54.4692]], "boundary_z": 26.53, "clean": ["Si 1.954 0.000 0.697", "Si 5.804 3.850 0.697", "Si 5.744 0.000 0.697", "Si 1.895 3.850 0.697", "Si 1.924 1.925 2.053", "Si 5.774 5.775 2.053", "Si 1.924 5.775 2.053", "Si 5.774 1.925 2.053", "Si 3.849 1.946 3.414", "Si -0.001 5.796 3.414", "Si 3.849 5.754 3.414", "Si -0.001 1.904 3.415", "Si -0.001 0.000 4.793", "Si 3.849 3.850 4.792", "Si 3.849 0.000 4.757", "Si -0.001 3.850 4.757", "Si 1.932 0.000 6.136", "Si 5.782 3.850 6.136", "Si 5.766 0.000 6.136", "Si 1.917 3.850 6.136", "Si 1.924 1.925 7.497", "Si 5.774 5.775 7.497", "Si 1.924 5.775 7.497", "Si 5.774 1.925 7.497", "Si 3.849 1.928 8.858", "Si -0.001 5.778 8.858", "Si 3.849 5.772 8.858", "Si -0.001 1.922 8.857", "Si -0.001 0.000 10.221", "Si 3.849 3.850 10.221", "Si 3.849 0.000 10.216", "Si -0.001 3.850 10.216", "Si 1.925 0.000 11.580", "Si 5.775 3.850 11.580", "Si 5.773 0.000 11.580", "Si 1.923 3.850 11.580", "Si 1.924 1.925 12.941", "Si 5.774 5.775 12.941", "Si 1.924 5.775 12.941", "Si 5.774 1.925 12.941", "Si 3.849 1.924 14.302", "Si -0.001 5.774 14.302", "Si 3.849 5.775 14.302", "Si -0.001 1.926 14.302", "Si -0.001 0.000 15.661", "Si 3.849 3.850 15.661", "Si 3.848 0.000 15.665", "Si -0.001 3.850 15.665", "Si 1.921 0.000 17.024", "Si 5.771 3.850 17.024", "Si 5.776 0.000 17.024", "Si 1.927 3.850 17.024", "Si 1.924 1.925 18.385", "Si 5.774 5.775 18.385", "Si 1.924 5.775 18.385", "Si 5.773 1.925 18.385", "Si 3.849 1.917 19.746", "Si -0.001 5.767 19.746", "Si 3.849 5.783 19.746", "Si -0.001 1.933 19.746", "Si -0.001 0.000 21.089", "Si 3.849 3.850 21.089", "Si 3.849 0.000 21.125", "Si -0.001 3.850 21.125", "Si 1.903 0.000 22.467", "Si 5.753 3.850 22.467", "Si 5.795 0.000 22.467", "Si 1.945 3.850 22.467", "Si 1.924 1.925 23.829", "Si 5.774 5.774 23.829", "Si 1.924 5.775 23.829", "Si 5.774 1.925 23.829", "Si 3.849 1.894 25.184", "Si 0.000 5.745 25.184", "Si 3.849 5.803 25.184", "Si -0.001 1.954 25.185", "Ga -0.001 0.000 26.506", "Ga 3.849 3.849 26.506", "Si 3.849 -0.001 26.549", "Si 0.000 3.850 26.549", "P 1.971 0.000 27.891", "P 5.821 3.850 27.890", "P 5.727 0.000 27.891", "P 1.877 3.849 27.891", "Ga 1.924 1.924 29.258", "Ga 5.774 5.775 29.259", "Ga 1.925 5.774 29.259", "Ga 5.774 1.925 29.258", "P 3.849 1.945 30.623", "P 0.000 5.795 30.623", "P 3.850 5.754 30.623", "P -0.001 1.904 30.623", "Ga 0.000 0.000 32.006", "Ga 3.849 3.850 32.006", "Ga 3.849 0.000 31.971", "Ga 0.000 3.850 31.971", "P 1.932 0.000 33.353", "P 5.782 3.850 33.353", "P 5.767 0.000 33.353", "P 1.917 3.850 33.353", "Ga 1.925 1.925 34.718", "Ga 5.774 5.775 34.718", "Ga 1.925 5.775 34.718", "Ga 5.774 1.925 34.718", "P 3.850 1.927 36.082", "P 0.000 5.777 36.082", "P 3.849 5.773 36.082", "P 0.000 1.923 36.082", "Ga 0.000 0.000 37.448", "Ga 3.849 3.850 37.448", "Ga 3.850 0.000 37.445", "Ga 0.000 3.850 37.445", "P 1.925 0.000 38.811", "P 5.775 3.850 38.811", "P 5.774 0.000 38.811", "P 1.924 3.850 38.811", "Ga 1.924 1.925 40.176", "Ga 5.774 5.775 40.176", "Ga 1.924 5.775 40.176", "Ga 5.774 1.925 40.176", "P 3.849 1.925 41.540", "P 0.000 5.774 41.540", "P 3.849 5.775 41.540", "P 0.000 1.926 41.540", "Ga -0.001 0.000 42.903", "Ga 3.849 3.850 42.903", "Ga 3.849 0.000 42.906", "Ga 0.000 3.850 42.906", "P 1.922 0.000 44.269", "P 5.772 3.850 44.269", "P 5.776 0.000 44.269", "P 1.926 3.850 44.269", "Ga 1.924 1.925 45.634", "Ga 5.774 5.775 45.634", "Ga 1.924 5.775 45.634", "Ga 5.774 1.925 45.634", "P 3.849 1.918 46.998", "P -0.001 5.767 46.998", "P 3.849 5.783 46.998", "P -0.001 1.933 46.998", "Ga 0.000 0.000 48.345", "Ga 3.849 3.850 48.345", "Ga 3.849 0.000 48.380", "Ga -0.001 3.850 48.380", "P 1.904 0.000 49.728", "P 5.753 3.850 49.728", "P 5.794 0.000 49.728", "P 1.945 3.850 49.728", "Ga 1.924 1.925 51.093", "Ga 5.774 5.775 51.093", "Ga 1.924 5.775 51.093", "Ga 5.774 1.925 51.092", "P 3.849 1.878 52.460", "P -0.001 5.728 52.461", "P 3.849 5.822 52.461", "P -0.001 1.972 52.460", "Ga -0.001 0.001 53.845", "Ga 3.849 3.850 53.845", "Si 3.849 0.000 53.802", "Si -0.001 3.850 53.802"], "doped": ["Si 1.971 0.029 0.796", "Si 5.821 3.878 0.796", "Si 5.762 0.029 0.796", "Si 1.912 3.878 0.796", "Si 1.942 1.953 2.156", "Si 5.791 5.803 2.156", "Si 1.942 5.803 2.156", "Si 5.791 1.953 2.156", "Si 3.867 1.974 3.523", "Si 0.017 5.823 3.522", "Si 3.867 5.782 3.522", "Si 0.017 1.932 3.522", "Si 0.017 0.027 4.904", "Si 3.867 3.878 4.904", "Si 3.867 0.027 4.869", "Si 0.017 3.877 4.869", "Si 1.949 0.027 6.252", "Si 5.800 3.877 6.252", "Si 5.784 0.027 6.252", "Si 1.934 3.877 6.252", "Si 1.941 1.952 7.617", "Si 5.792 5.801 7.618", "Si 1.941 5.801 7.618", "Si 5.792 1.952 7.617", "Si 3.867 1.954 8.981", "Si 0.017 5.804 8.984", "Si 3.867 5.798 8.982", "Si 0.017 1.948 8.982", "Si 0.017 0.027 10.351", "Si 3.867 3.875 10.349", "Si 3.867 0.026 10.344", "Si 0.017 3.874 10.347", "Si 1.944 0.026 11.713", "Si 5.791 3.874 11.714", "Si 5.789 0.026 11.713", "Si 1.942 3.874 11.714", "Si 1.945 1.950 13.081", "Si 5.791 5.800 13.076", "Si 1.943 5.800 13.076", "Si 5.789 1.950 13.081", "Si 3.867 1.948 14.454", "Si 0.017 5.799 14.439", "Si 3.867 5.799 14.443", "Si 0.017 1.949 14.443", "Si 0.017 0.022 15.803", "Si 3.867 3.880 15.813", "Si 3.867 0.018 15.817", "Si 0.017 3.876 15.805", "Si 1.934 0.017 17.175", "Si 5.796 3.878 17.174", "Si 5.800 0.017 17.175", "Si 1.939 3.878 17.174", "Si 1.939 1.948 18.527", "Si 5.807 5.797 18.551", "Si 1.927 5.797 18.551", "Si 5.795 1.948 18.527", "Si 3.867 1.941 19.881", "Si 0.018 5.787 19.950", "Si 3.867 5.803 19.886", "Si 0.017 1.953 19.891", "Si 0.018 0.052 21.276", "Si 3.867 3.871 21.230", "Si 3.867 0.023 21.258", "Si 0.018 3.836 21.314", "Si 1.947 0.065 22.625", "Si 5.750 3.821 22.631", "Si 5.788 0.065 22.625", "Si 1.985 3.821 22.631", "Si 2.140 1.939 24.091", "Si 5.776 5.797 23.931", "Si 1.959 5.796 23.930", "Si 5.595 1.940 24.091", "B 3.868 1.864 25.247", "Si 0.018 5.769 25.257", "Si 3.867 5.829 25.293", "Si 0.018 1.986 25.215", "Ga 0.018 0.049 26.589", "Ga 3.868 3.666 26.400", "Si 3.868 0.211 26.470", "Si 0.018 3.855 26.633", "P 2.025 0.062 27.893", "P 5.803 3.863 27.894", "P 5.711 0.062 27.893", "P 1.932 3.863 27.894", "Ga 1.941 1.961 29.295", "Ga 5.763 5.812 29.246", "Ga 1.972 5.812 29.246", "Ga 5.794 1.961 29.295", "P 3.868 1.979 30.661", "P 0.018 5.830 30.600", "P 3.868 5.791 30.650", "P 0.018 1.941 30.657", "Ga 0.018 0.021 32.017", "Ga 3.868 3.887 32.036", "Ga 3.867 0.033 32.003", "Ga 0.018 3.899 31.983", "P 1.945 0.029 33.381", "P 5.804 3.889 33.381", "P 5.790 0.029 33.381", "P 1.931 3.889 33.381", "Ga 1.938 1.959 34.743", "Ga 5.794 5.809 34.752", "Ga 1.942 5.809 34.752", "Ga 5.797 1.959 34.742", "P 3.868 1.960 36.111", "P 0.018 5.810 36.124", "P 3.868 5.806 36.121", "P 0.018 1.957 36.119", "Ga 0.018 0.034 37.489", "Ga 3.867 3.881 37.485", "Ga 3.867 0.036 37.482", "Ga 0.018 3.882 37.486", "P 1.944 0.034 38.856", "P 5.792 3.881 38.857", "P 5.791 0.034 38.857", "P 1.943 3.881 38.856", "Ga 1.943 1.958 40.224", "Ga 5.791 5.807 40.222", "Ga 1.943 5.807 40.222", "Ga 5.792 1.958 40.224", "P 3.867 1.956 41.596", "P 0.017 5.806 41.593", "P 3.867 5.807 41.595", "P 0.017 1.958 41.595", "Ga 0.017 0.032 42.959", "Ga 3.867 3.882 42.960", "Ga 3.867 0.032 42.963", "Ga 0.017 3.882 42.962", "P 1.940 0.031 44.332", "P 5.790 3.882 44.332", "P 5.794 0.031 44.332", "P 1.944 3.881 44.333", "Ga 1.942 1.956 45.699", "Ga 5.792 5.806 45.699", "Ga 1.942 5.806 45.699", "Ga 5.792 1.956 45.699", "P 3.867 1.948 47.070", "P 0.017 5.798 47.071", "P 3.867 5.813 47.071", "P 0.017 1.963 47.071", "Ga 0.017 0.031 48.420", "Ga 3.867 3.880 48.420", "Ga 3.867 0.031 48.455", "Ga 0.017 3.880 48.455", "P 1.922 0.030 49.809", "P 5.771 3.880 49.809", "P 5.812 0.030 49.809", "P 1.962 3.880 49.809", "Ga 1.942 1.955 51.176", "Ga 5.792 5.805 51.176", "Ga 1.942 5.805 51.176", "Ga 5.792 1.955 51.176", "P 3.867 1.907 52.551", "P 0.017 5.757 52.551", "P 3.867 5.851 52.551", "P 0.017 2.001 52.551", "Ga 0.017 0.029 53.939", "Ga 3.867 3.879 53.939", "Si 3.867 0.029 53.895", "Si 0.017 3.879 53.895"]}, "run_times": ["r²SCAN relaxation in our DFT code, 17 runs (160 to 320 atoms): 74 to 319 s each on 16 vCPUs (AMD EPYC).", "search of the dopant's sites with the learned potential PET-MAD (160 atoms): 254 s on 16 vCPUs (Intel Xeon).", "r²SCAN single point in our DFT code, 17 runs (160 atoms): 34 to 403 s each on 16 vCPUs (AMD EPYC).", "run in our DFT code that needed a larger machine (160 atoms): 222 s on 16 vCPUs (AMD EPYC).", "HSE06 single point in our DFT code (160 atoms): 172 s on 60 vCPUs (Intel Xeon).", "HSE06 single point in our DFT code, 2 runs (160 atoms): 145 to 186 s each on 32 vCPUs (AMD EPYC).", "HSE06 single point in our DFT code, 3 runs (160 atoms): 110 to 160 s each on 16 vCPUs (AMD EPYC).", "r²SCAN single point in our DFT code (320 atoms): 264 s on 60 vCPUs (Intel Xeon).", "r²SCAN single point in our DFT code, 2 runs (320 atoms): 386 to 398 s each on 32 vCPUs (AMD EPYC).", "r²SCAN band edges of a bulk crystal in our DFT code, 4 runs (2 atoms): 4 to 9 s each on 16 vCPUs (AMD EPYC).", "HSE06 band edges of a bulk crystal in our DFT code, 2 runs (2 atoms): 6 to 13 s each on 16 vCPUs (AMD EPYC)."]}